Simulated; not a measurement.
{"property": "formation energy and charge levels of a defect in a 2D semiconductor or insulator", "host": "monolayer PdSe₂ (pentagonal)", "formula": "PdSe2", "defect": "Fe on a site of Pd", "symbol": "Fe_Pd", "series": ["Atoms on a site of Pd, in monolayer PdSe₂, with what is put in changing", "Monolayers with Fe on the site of a cation, with the host changing"], "method": "Plane-wave PAW DFT in our DFT code, on a free-standing monolayer that repeats only in its plane, with no symmetry and no vibrations. r²SCAN+rVV10 made 87 rough relaxations in a cell of 48 sites at one k-point, from different sites, remade bonds, random moves and net spins, and from the lowest neutral shapes among 120 relaxations in the learned potential PET-MAD and in another. r²SCAN+rVV10 relaxed the lowest few at each charge in the main cell of 72 sites at Γ, and HSE06, which has no dispersion here, relaxed the lowest few of those, and each charge's shape at the next. r²SCAN+rVV10 also tried HSE06's lowest. rev-vdW-DF2 relaxed only r²SCAN+rVV10's lowest, or failing that HSE06's. Each of these three functionals has its own lattice, which is held. Forces were brought under 0.025 eV/Å. The charges from −2 to +2 were tried. The screened hybrid is a single point on HSE06's structure. It is r²SCAN with a share of exact exchange that follows the sheet's calculated screening, from 7% at short range to 100% at long range. Spin–orbit coupling is only in the values that name it, which are single points with any moment along the normal. Each listed charge's lowest state in the main cell was tested by our DFT code's search for lower electronic states. A charged cell is corrected to a lone defect by our own form of the dielectric-slab correction (after Komsa and others, Phys. Rev. X 4, 031044), with r²SCAN+rVV10's static polarisabilities and the far atoms' potentials. The large cell has 180 sites.", "lab_check_and_known_error": "This kind missed its lab check for levels, sites and ionisation energies, and passed it for the type of doping. The levels were measured by tunnelling in Mo and W dichalcogenides on substrates, while these sheets are free, and are themselves uncertain by 0.1 to 0.35 eV. With spin–orbit shifts added, HSE06's one-electron levels missed 21 measured depths by 0.30 eV on average (14% of the gap, against a mark of 10%), mostly by being shallower, and ordered 87% of clearly different pairs rightly. Its charge transition levels missed 12 by 0.29 eV (15%), the screened hybrid's by 0.27 (14%), and both ordered only 55% rightly. HSE06 had the measured type of doping in 24 of 26 cases, and the site, shape or spin in 10 of 14, some of them measured on thicker crystals, and two hosts' ionisation energies missed by 3% on average. Before doubtful measurements were set aside those were 25 of 29, 10 of 15 and, for three hosts, 6%. No formation energy was checked against a measurement. In r²SCAN+rVV10, and mostly in Mo and W dichalcogenides, a cell about twice as large moved formation energies and levels by 0.02 eV on average (under 1% of the mean energy or gap), though a shallow carrier's can move by 0.2. In that functional VASP repeated 49 formation energies to 0.02 eV on average (0.7% of their mean size), and 99 levels to under 0.01 eV (0.3% of the gap). In 59 cases from across this kind, a search with three times the starts found an HSE06 state that was over 0.1 eV lower (4% of a typical gap) at 10 of 195 charges, by up to 0.85 eV, though at none in a Mo or W dichalcogenide.", "definitions": "A defect counts as named while its guests stay near their sites and no other atom leaves its own by most of a bond. Other defects of the same atoms, such as swaps, weren't searched in full. Charge transition levels are thermodynamic, between the lowest shapes and spins found at each charge, and include the weakly screened energy of charging a sheet in vacuum. Of the band gaps, only the screened hybrid's and G₀W₀'s have that energy too, so a level just beyond another method's edge (a negative depth) can be inside a free sheet's gap. The screened hybrid's depths can be a few tenths of an eV too large, as its gap is mostly wider than G₀W₀'s and lacks spin–orbit coupling. A substrate or a dielectric would narrow the gap, and make donors and acceptors shallower. A carrier spreads over the cell if its mean weight on the outer half of the atoms is over 60% of that on all. A charge that is only such a carrier isn't counted, and a method that doesn't hold a charge has no value for its levels. A defect that is positive at mid-gap acts as a donor, and one that is negative as an acceptor, while a neutral one may still be a deep trap. There two charges are given where a level lies within 0.1 eV, and a neutral defect's spread carrier counts as given up. The screening length is 2π times the in-plane polarisability. One-electron levels are Kohn–Sham eigenvalues above that method's valence band, aligned by the far atoms with no charge correction. They're among the ten bands on either side of the last filled one, less those that spread over the cell. Without spin or spin–orbit coupling each holds two electrons. HSE06's solid reservoirs have r²SCAN+rVV10's cells, which are scaled to its own minimum unless they hold layers, chains or molecules. In a limit that is rich in one of the host's elements, the monolayer sets the other's, and no further compound is considered. A method in which the monolayer is unstable against its elements has no such limits. Heights count from the bent sheet, and nearest atoms are in Å from the defect's middle, with z along the normal. Moments are Hirshfeld's. A small v is a vacancy.", "notes": ["HSE06 suits metals poorly, so its formation energies that rest on metallic Pd are less sure, though the levels don't rest on that. In HSE06, r²SCAN+rVV10 and rev-vdW-DF2 that metal has a cohesion of about 3.0, 4.4 and 4.0 eV an atom.", "The functionals differ over magnetic metals, and HSE06 suits them least, so formation energies from metallic Fe are less sure, though the levels don't rest on that. In HSE06, r²SCAN+rVV10 and rev-vdW-DF2 that metal has 2.9, 2.6 and 2.1 μB, and a cohesion of 3.3, 4.9 and 5.0 eV an atom.", "Fe_Pd(0) is counted, in r²SCAN+rVV10 and the runs that start from it, with a net spin of 2 μB.", "Fe_Pd(-1) is counted, in r²SCAN+rVV10 and the runs that start from it, with a net spin of 1 μB.", "At the charge +2, HSE06 didn't hold a further hole at the defect.", "At the charge -2, HSE06 didn't hold a further electron at the defect."], "host_values": {"lattice_constants_Å": {"HSE06": [5.681, 5.846], "r²SCAN+rVV10": [5.642, 5.846], "rev-vdW-DF2": [5.678, 5.882]}, "bonds_in_HSE06_Å": {"Se–Se": [2.37], "Pd–Se": [2.43, 2.44]}, "band_gap_eV": {"HSE06": 2.21, "screened hybrid": 2.8, "r²SCAN+rVV10": 1.61, "rev-vdW-DF2": 1.39, "r²SCAN+rVV10 with spin–orbit coupling": 1.6, "G₀W₀ from r²SCAN, on HSE06's structure": 2.54}, "valence_band_from_the_vacuum_eV": {"HSE06": -5.97, "screened hybrid": -6.3, "r²SCAN+rVV10": -5.61, "rev-vdW-DF2": -5.6, "r²SCAN+rVV10 with spin–orbit coupling": -5.61}, "static_screening_length_in_r²SCAN+rVV10_Å": 28.5, "formation_energy_eV_per_formula_unit": {"HSE06": -1.3, "r²SCAN+rVV10": -0.51, "rev-vdW-DF2": -0.38}}, "formation_energy_when_neutral_eV": {"caution": "Some of these results are doubtful; see the notes after them.", "from bcc Fe and fcc Pd": {"HSE06": 0.78, "r²SCAN+rVV10": 0.88, "rev-vdW-DF2": 1.0, "r²SCAN+rVV10 in the large cell": 0.88}, "on the two limits": "They are lower bounds, since a guest's own compounds with the host's elements may form first, which can raise them by several eV.", "Se-rich, with Fe from bcc Fe": {"HSE06": -0.52, "r²SCAN+rVV10": 0.37, "rev-vdW-DF2": 0.62}, "Pd-rich, with Fe from bcc Fe": {"HSE06": 0.78, "r²SCAN+rVV10": 0.88, "rev-vdW-DF2": 1.0}, "notes_on_the_results": {"caution": ["At the charge 0, r²SCAN+rVV10 has another shape or spin than HSE06, and rev-vdW-DF2 starts from that."]}}, "charge_with_the_Fermi_level_at_mid_gap": {"HSE06": "0", "screened hybrid": "0", "r²SCAN+rVV10": "0", "rev-vdW-DF2": "0"}, "charges_stable_within_the_gap": {"HSE06": [1, 0], "screened hybrid": [1, 0, -1]}, "charge_transition_levels": [{"transition": "(+1/0)", "caution": "Some of these results are doubtful; see the notes after them.", "from_the_vacuum_eV": {"HSE06": -5.78, "screened hybrid": -5.62, "r²SCAN+rVV10": -5.74, "rev-vdW-DF2": -5.77, "r²SCAN+rVV10 with spin–orbit coupling": -5.74, "r²SCAN+rVV10 in the large cell": -5.75}, "above_the_valence_band_eV": {"HSE06": 0.19, "screened hybrid": 0.68, "r²SCAN+rVV10": -0.13, "rev-vdW-DF2": -0.17, "r²SCAN+rVV10 with spin–orbit coupling": -0.14, "r²SCAN+rVV10 in the large cell": -0.14}, "below_the_conduction_band_eV": {"HSE06": 2.02, "screened hybrid": 2.12, "r²SCAN+rVV10": 1.74, "rev-vdW-DF2": 1.56, "r²SCAN+rVV10 with spin–orbit coupling": 1.74, "r²SCAN+rVV10 in the large cell": 1.75}, "notes_on_the_results": {"caution": ["At the charge 0, r²SCAN+rVV10 has another shape or spin than HSE06, and rev-vdW-DF2 starts from that."]}}, {"transition": "(0/-1)", "from_the_vacuum_eV": {"HSE06": -3.7, "screened hybrid": -3.97, "r²SCAN+rVV10": -3.82, "rev-vdW-DF2": -4.27, "r²SCAN+rVV10 with spin–orbit coupling": -3.82, "r²SCAN+rVV10 in the large cell": -3.82}, "above_the_valence_band_eV": {"HSE06": 2.28, "screened hybrid": 2.33, "r²SCAN+rVV10": 1.79, "rev-vdW-DF2": 1.33, "r²SCAN+rVV10 with spin–orbit coupling": 1.78, "r²SCAN+rVV10 in the large cell": 1.8}, "below_the_conduction_band_eV": {"HSE06": -0.07, "screened hybrid": 0.47, "r²SCAN+rVV10": -0.18, "rev-vdW-DF2": 0.06, "r²SCAN+rVV10 with spin–orbit coupling": -0.18, "r²SCAN+rVV10 in the large cell": -0.19}, "notes_on_the_results": {"caution": ["At the charge 0, r²SCAN+rVV10 has another shape or spin than HSE06, and rev-vdW-DF2 starts from that. At the charge -1, r²SCAN+rVV10 has another shape or spin than HSE06, and rev-vdW-DF2 starts from that."]}}], "agreement_of_the_methods": "HSE06, r²SCAN+rVV10 and rev-vdW-DF2 agree on the sign of the formation energy from the elements, and span 0.22 eV, or 22% of the largest. HSE06, screened hybrid, r²SCAN+rVV10 and rev-vdW-DF2 agree on its charge at mid-gap. From the vacuum, the 4 functionals' (+1/0) levels span 0.16 eV, or 7% of HSE06's gap. From the vacuum, the 4 functionals' (0/-1) levels span 0.57 eV, or 26% of HSE06's gap.", "states": [{"charge": 1, "method": "HSE06", "net_spin_μB": 3, "structure": "One Fe lies on a site of Pd, with 4 Se at 2.45 Å.", "largest_moments_μB": ["Fe 3.26", "Se -0.05", "Se -0.05", "Se -0.05", "Se -0.05"], "Bader_charges_e": ["Fe +0.97"], "one_electron_levels_in_the_gap_eV": {"HSE06": ["0.88: up, empty, 71% on Se, 17% on Fe, 12% on Pd", "2.08: up, empty, 56% on Se, 43% on Pd", "2.17: up, empty, 63% on Se, 36% on Pd", "1.48: down, empty, 46% on Fe, 37% on Se, 17% on Pd", "1.80: down, empty, 50% on Fe, 32% on Se, 18% on Pd", "2.13: down, empty, 63% on Fe, 26% on Se, 11% on Pd", "2.19: down, empty, 51% on Se, 35% on Pd, 14% on Fe"], "r²SCAN+rVV10 with spin–orbit coupling": ["0.38: empty", "0.60: empty", "0.85: empty", "0.96: empty", "1.50: empty", "1.55 (×3): empty"]}, "charge_correction_eV": 0.68, "nearest_atoms": ["Fe 0.00 0.00 -0.01", "Se -2.22 -0.68 0.73", "Se 2.22 0.68 -0.74", "Se -0.61 2.25 0.73", "Se 0.61 -2.25 -0.74", "Se 3.46 -0.71 0.74", "Se -3.46 0.71 -0.74", "Se -0.63 -3.63 0.74", "Se 0.63 3.63 -0.74"]}, {"charge": 0, "method": "HSE06", "net_spin_μB": 4, "structure": "One Fe lies on a site of Pd, with 4 Se at 2.55 Å. The sheet bends by 0.2 Å across the cell.", "largest_moments_μB": ["Fe 3.60", "Se 0.07", "Se 0.07", "Se 0.07", "Se 0.07"], "Bader_charges_e": ["Fe +1.02"], "one_electron_levels_in_the_gap_eV": {"HSE06": ["0.42: up, filled, 77% on Se, 12% on Pd, 11% on Fe", "2.03: down, empty, 51% on Se, 28% on Pd, 21% on Fe"], "r²SCAN+rVV10 with spin–orbit coupling": ["0.11: filled", "0.30: filled", "1.51: empty", "1.55: empty"]}, "nearest_atoms": ["Fe 0.00 0.00 -0.01", "Se -0.60 2.32 0.88", "Se 0.59 -2.32 -0.89", "Se -2.25 -0.74 0.95", "Se 2.25 0.74 -0.96", "Se 3.42 -0.68 0.54", "Se -3.43 0.68 -0.55", "Se 0.58 3.63 -0.70", "Se -0.59 -3.62 0.70"], "next_states_found": [{"higher_by_eV": {"HSE06": 0.1}, "net_spin_μB": 2, "structure": "One Fe lies on a site of Pd, with 4 Se at 2.38 (×2) and 2.40 (×2) Å."}]}, {"charge": -1, "method": "HSE06", "net_spin_μB": 3, "structure": "One Fe lies on a site of Pd, with 4 Se at 2.48 (×2) and 2.53 (×2) Å. The sheet bends by 0.2 Å across the cell.", "largest_moments_μB": ["Fe 3.26"], "Bader_charges_e": ["Fe +0.84"], "one_electron_levels_in_the_gap_eV": {"HSE06": ["0.05: up, filled, 71% on Se, 27% on Pd", "1.02: up, filled, 71% on Se, 18% on Fe, 11% on Pd", "0.06: down, filled, 72% on Se, 27% on Pd", "0.38: down, filled, 69% on Fe, 24% on Se, 7% on Pd", "1.64: down, filled, 44% on Se, 36% on Fe, 19% on Pd"], "r²SCAN+rVV10 with spin–orbit coupling": ["0.15: filled", "0.35: filled", "0.55: filled", "0.98: filled", "1.13: filled"]}, "charge_correction_eV": 0.65, "nearest_atoms": ["Fe 0.00 0.00 -0.01", "Se -0.64 2.24 0.84", "Se 0.64 -2.24 -0.85", "Se -2.23 -0.77 0.90", "Se 2.24 0.77 -0.91", "Se 3.45 -0.66 0.55", "Se -3.45 0.66 -0.56", "Se -0.61 -3.63 0.64", "Se 0.61 3.63 -0.65"], "next_states_found": [{"higher_by_eV": {"HSE06": 0.3}, "net_spin_μB": 1, "structure": "One Fe lies on a site of Pd, with 4 Se at 2.38 Å. Its moments are opposed (a broken-symmetry state), so this isn't a true gap between multiplets."}]}], "lowest_neutral_shapes_of_the_search": [{"method": "r²SCAN+rVV10, roughly, in the small cell", "above_the_lowest_eV": 0.0, "net_spin_μB": 2, "structure": "One Fe lies on a site of Pd, with 4 Se at 2.35 (×2) and 2.38 (×2) Å."}, {"method": "r²SCAN+rVV10, roughly, in the small cell", "above_the_lowest_eV": 0.42, "net_spin_μB": 2, "structure": "One Se lies 1.54 Å inwards and 0.41 Å sideways from a site of Se, with 1 Fe at 2.27 Å, 1 Pd at 2.41 Å and 1 Se at 2.43 Å. One Se lies 1.66 Å inwards and 0.26 Å sideways from a site of Se, with 1 Fe at 2.31 Å, 1 Se at 2.41 Å and 1 Pd at 2.42 Å. One Fe lies on a site of Pd, with 4 Se at 2.27, 2.31 (×2) and 2.36 Å. The sheet bends by 0.5 Å across the cell."}, {"method": "r²SCAN+rVV10, roughly, in the small cell", "above_the_lowest_eV": 1.07, "net_spin_μB": 4, "structure": "One Se lies 0.61 Å outwards and 1.06 Å sideways from a site of Se, with 1 Se at 2.39 Å, 1 Fe at 2.50 Å and 1 Pd at 2.50 Å. From it, that site's other neighbours are 1 Pd at 3.74 Å. One Fe lies 0.41 Å along the normal and 0.33 Å sideways from a site of Pd, with 4 Se at 2.48 and 2.50 (×3) Å. From it, that site's other neighbours are 1 Se at 3.30 Å. Those two sites are 3.58 Å apart. Of the host's atoms, these have drawn together: Pd–Se from 3.58 to 2.50 Å. The sheet bends by 0.3 Å across the cell."}], "run_times": ["r²SCAN+rVV10 single point in our DFT code (48 atoms): 26 s on 4 vCPUs (AMD EPYC).", "r²SCAN+rVV10 rough relaxations of the search, up to eight in turn, in our DFT code, 20 runs (48 atoms): 120 to 2,462 s each on 4 vCPUs (AMD EPYC 9755).", "relaxations with a learned potential, and not DFT (48 atoms): 8 s on one shared H100.", "relaxations with the learned potential PET-MAD, and not DFT (48 atoms): 91 s on 16 vCPUs (AMD EPYC).", "r²SCAN+rVV10 single point in our DFT code, 5 runs (72 atoms): 35 to 318 s each on 16 vCPUs (AMD EPYC, AMD EPYC 9755, Intel Xeon 6975P-C).", "r²SCAN+rVV10 relaxation in our DFT code, 15 runs (72 atoms): 140 to 601 s each on 16 vCPUs (AMD EPYC 9755, Intel Xeon 6975P-C, Intel Xeon Platinum 8488C).", "HSE06 single point in our DFT code (72 atoms): 16 s on one H200.", "HSE06 relaxation in our DFT code, 9 runs (72 atoms): 21 to 30 s each on one H100.", "HSE06 search for a lower electronic state in our DFT code, 3 runs (72 atoms): 58 to 66 s each on one H100.", "r²SCAN+rVV10 search for a lower electronic state in our DFT code, 3 runs (72 atoms): 537 to 923 s each on 16 vCPUs (AMD EPYC 9755, Intel Xeon 6975P-C).", "screened hybrid single point in our DFT code (72 atoms): 30 s on one H200.", "screened hybrid single point with a search for a lower electronic state in our DFT code, 3 runs (72 atoms): 148 to 176 s each on one H100.", "rev-vdW-DF2 single point in our DFT code (72 atoms): 23 s on 16 vCPUs (AMD EPYC).", "rev-vdW-DF2 relaxation with a search for a lower electronic state in our DFT code, 3 runs (72 atoms): 344 to 614 s each on 16 vCPUs (AMD EPYC 9755, Intel Xeon Platinum 8124M).", "r²SCAN+rVV10 spin–orbit single point in our DFT code (72 atoms): 17 s on one H100.", "r²SCAN+rVV10 spin–orbit single point with a search for a lower electronic state in our DFT code, 3 runs (72 atoms): 39 to 60 s each on one H100.", "r²SCAN+rVV10 single point in our DFT code (180 atoms): 13 s on one H200.", "r²SCAN+rVV10 relaxation in our DFT code, 3 runs (180 atoms): 36 to 39 s each on one H100."]}